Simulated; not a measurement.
{"formula": "C4H12N6O3", "space_group": "P-1", "property": "relaxed structure and formation energy", "method": {"name": "r²SCAN+rVV10", "program": "dft", "known_error": "On molecular and organic crystals with hydrogen in our tests, none with a Hubbard U, it put 14 formation energies 0.1 eV per atom below their measured enthalpies, and made volumes 5% too small, on average. Its competing phases and elements may have used any of our builds. Put on one zero, their energies agreed within 0.13 meV per atom in nine of ten, but about one magnetic run in fifty ended in another state."}, "notes": ["The hull is built from a list of measured and predicted phases of these elements, in the same method. Most of those were relaxed by a learned potential and then loosely by DFT, which in a few left the potential's cell as it was.", "The formation energy leaves out zero-point energy, which matters with so much hydrogen, and in our tests those of compounds rich in N–H bonds lay 0.06 to 0.19 eV per atom below their measured enthalpies.", "The cohesive energy is relative to free atoms, and not to free molecules.", "An organic compound can lie far above the hull and still keep, since its bonds change only over high barriers.", "The groups are judged by their atoms' distances, and leave out bonds to metals.", "A label such as C1 counts that element's sites, in the structure's order.", "The formation energy is relative to graphite, H₂ molecules, O₂ molecules and N₂ molecules.", "Our list of phases has no other structure of this formula, so none was compared.", "In a crystal of molecules, the gap in r²SCAN+rVV10 was typically 35 to 45% narrower than by G₀W₀ in our tests."], "structure": {"cell": {"a": 6.997, "b": 7.465, "c": 8.686, "alpha": 77.51, "beta": 73.39, "gamma": 85.83}, "sites": [["C", "2i", 0.1167, 0.3915, 0.2809], ["C", "2i", 0.2544, 0.5573, 0.9943], ["C", "2i", 0.3185, 0.6645, 0.2194], ["C", "2i", 0.3367, 0.7546, 0.4565], ["H", "2i", -0.0393, 0.4237, 0.2836], ["H", "2i", 0.133, 0.3791, 0.4035], ["H", "2i", 0.1381, 0.6506, 0.9614], ["H", "2i", 0.1339, 0.9215, 0.3687], ["H", "2i", 0.158, 0.262, 0.2399], ["H", "2i", 0.2111, 0.9952, 0.519], ["H", "2i", 0.2368, 0.423, 0.9705], ["H", "2i", 0.3372, 0.8659, 0.0102], ["H", "2i", 0.3999, 0.6107, 0.9191], ["H", "2i", 0.4114, 0.8134, 0.6488], ["H", "2i", 0.4628, 0.9059, 0.1466], ["H", "2i", 0.5167, 0.6071, 0.5866], ["O", "2i", 0.1035, 0.1384, 0.6861], ["O", "2i", 0.1235, 0.1687, 0.924], ["O", "2i", 0.3262, 0.9833, 0.7927], ["N", "2i", 0.1818, 0.0983, 0.8024], ["N", "2i", 0.2295, 0.9105, 0.4383], ["N", "2i", 0.2441, 0.5359, 0.1669], ["N", "2i", 0.3456, 0.6248, 0.3699], ["N", "2i", 0.384, 0.8202, 0.1126], ["N", "2i", 0.4329, 0.7245, 0.5719]], "relaxed_in": "r²SCAN+rVV10", "before_relaxation": {"source": "a measured one from the Crystallography Open Database", "space_group": "P-1", "cell": {"a": 7.204, "b": 7.534, "c": 8.821, "alpha": 78.11, "beta": 73.98, "gamma": 85.35}, "sites": [["C", "2i", 0.1365, 0.3888, 0.2791], ["C", "2i", 0.2488, 0.5584, 0.9995], ["C", "2i", 0.3203, 0.6619, 0.2195], ["C", "2i", 0.3318, 0.7505, 0.455], ["H", "2i", 0.006, 0.405, 0.282], ["H", "2i", 0.146, 0.381, 0.385], ["H", "2i", 0.147, 0.641, 0.972], ["H", "2i", 0.151, 0.918, 0.368], ["H", "2i", 0.17, 0.276, 0.245], ["H", "2i", 0.219, 0.968, 0.505], ["H", "2i", 0.231, 0.44, 0.976], ["H", "2i", 0.347, 0.857, 0.029], ["H", "2i", 0.368, 0.61, 0.935], ["H", "2i", 0.401, 0.794, 0.638], ["H", "2i", 0.451, 0.888, 0.146], ["H", "2i", 0.499, 0.623, 0.584], ["O", "2i", 0.1053, 0.1168, 0.6917], ["O", "2i", 0.1352, 0.1691, 0.9143], ["O", "2i", 0.334, 0.9826, 0.7927], ["N", "2i", 0.1893, 0.091, 0.8001], ["N", "2i", 0.2262, 0.9036, 0.4364], ["N", "2i", 0.2468, 0.5374, 0.1676], ["N", "2i", 0.349, 0.6233, 0.367], ["N", "2i", 0.3802, 0.8163, 0.1177], ["N", "2i", 0.4182, 0.7203, 0.5727]]}}, "values": {"formation_energy_eV_per_atom": -0.293, "energy_above_hull_meV_per_atom": 258, "cohesive_energy_eV_per_atom": 4.14, "band_gap_eV": 3.72, "gap_is_direct": false, "least_direct_gap_eV": 3.79, "density_g_per_cm3": 1.5, "volume_Å3_per_atom": 8.49, "magnetic_order": "none", "covalent_groups_of_non_metals_per_formula_unit": {"C4H12N5": 1, "NO3": 1}, "dimensions_of_bonding": 0, "is_polar": false, "nearest_neighbours_Å": {"H–N": 1.01, "C–H": 1.09, "O–N": 1.23, "C–N": 1.33}, "neighbours": {"C1 and C2": "3 H at 1.09 Å and 1 N at 1.45 Å", "C3 and C4": "3 N at 1.33 to 1.34 Å", "H1, H2, H3, H5, H7 and H9": "1 C at 1.09 Å", "H4, H6, H8, H10 and H11": "1 N at 1.01 to 1.02 Å, facing 1 O at 1.92 to 1.99 Å (N–H···O 156 to 171°)", "H12": "1 N at 1.02 Å, facing 1 N at 1.94 Å (N–H···N 175°)", "O1, O2 and O3": "1 N at 1.23 to 1.27 Å", "N1": "3 O (1 at 1.23, 1 at 1.25 and 1 at 1.27 Å)", "N2, N5 and N6": "2 H at 1.01 to 1.02 Å (119 to 122° apart) and 1 C at 1.33 to 1.34 Å", "N3": "3 C (1 at 1.34 and 2 at 1.45 Å)", "N4": "2 C at 1.34 Å (122° apart)"}, "lowest_mixture_of_other_formulas": [{"formula": "NH4CH2O2N", "space_group": "Ibam", "share_of_atoms": 0.66, "formation_energy_eV_per_atom": -0.731, "structure_is_from": "the Materials Project"}, {"formula": "C3H6N6", "space_group": "P2_1/c", "share_of_atoms": 0.3, "formation_energy_eV_per_atom": -0.23}, {"formula": "C", "share_of_atoms": 0.04}], "energy_above_that_mixture_meV_per_atom": 258}, "measured": ["Measured at 184 K: a = 7.204 Å, b = 7.534 Å, c = 8.821 Å, α = 78.11°, β = 73.98° and γ = 85.35° (Zhu et al., Acta Crystallographica E, 2003; COD 2202232). The relaxed volume is 5.7% smaller. In the measured cell, the relaxed fractional coordinates put every atom but H within 0.17 Å of its measured place, and every H within 0.35 Å. A measured place of H is often rough, above all where it was found with X-rays, which hardly see H and put it too near the atom that it is bonded to.", "Measured: volume 9.00 Å³/atom (184 K, diffraction)."], "notes_on_the_results": {"notes": ["DFT reaches this structure both by itself and after a learned potential has taken the relaxation's first steps. No distortion of lower symmetry was looked for, except any that an order of spins or orbitals brings, so the crystal may be unstable against one.", "Its volume ends 6% smaller than in the measured structure from which it began. The calculation leaves out thermal and zero-point expansion.", "The strongest bonds, judged by their lengths, form separate C₄H₁₂N₅ and NO₃ groups, and the shortest contact between those is H–O at 1.92 Å. Between atoms other than H it is O–N at 2.91 Å.", "The relaxed crystal is itself among the listed phases, and the Materials Project or the COD lists a sample in its space group.", "No moments survive from a start with parallel spins.", "The band gap is indirect, from the zone-boundary point k = (0.5, 0, 0.5) to the zone-boundary point k = (0.5, 0.5, 0.5). The least direct gap lies at a point near k = (0.49, 0.14, 0.46). Here k is in the reciprocal axes of the conventional cell."]}, "run_times": {"relaxation_and_ground_state": ["The learned potential PET-MAD, first guess at the structure, which DFT may not use (50 atoms): 43 s on 4 vCPUs (AMD EPYC).", "r²SCAN+rVV10 single point, 2 runs (50 atoms, 24 k-points, spin-polarised): 9 to 13 s each on 16 vCPUs (AMD EPYC).", "r²SCAN+rVV10 relaxation, 4 runs (50 atoms): from 10 s (18 k-points, 8 steps) to 29 s (24 k-points, 15 steps) on 16 vCPUs (AMD EPYC), summing to 73 s.", "r²SCAN+rVV10 single point with band energies, 3 runs (50 atoms, 32 k-points): from 12 s (bands at 15 k-points) to 19 s (bands at 93 k-points) on 16 vCPUs (AMD EPYC), summing to 46 s.", "Together these used 40 vCPU-minutes."]}}